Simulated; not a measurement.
{"formula": "HfTiInC", "space_group": "P-3m1", "property": "electric field gradients and quadrupole couplings", "method": {"name": "r²SCAN", "program": "dft", "known_error": "In our tests on 74 crystals, 83 quadrupole couplings of various elements lay typically 10% from the measured ones, and within 25% four times in five, though small ones can be far off."}, "notes": ["The gradients are for atoms at rest. Vzz is the tensor's principal value of largest size. A coupling is the size of eQVzz/h, for the isotope's tabulated quadrupole moment Q (Stone, IAEA, INDC(NDS)-0833, 2021). A site's number counts its element's sites in the structure's order.", "Spin–orbit coupling is left out, which can move the gradients at and beside Hf and In. In our tests it moved some heavy elements' by next to nothing, and Bi's in Bi₂Se₃ by over half."], "caution": "Some of these results are doubtful; see the notes after them.", "structure": {"cell": {"a": 3.231, "c": 14.463}, "sites": [["Hf", "2d", "1/3", "2/3", 0.0858], ["Ti", "2d", "1/3", "2/3", 0.4251], ["In", "2d", "1/3", "2/3", 0.7398], ["C", "1a", 0, 0, 0], ["C", "1b", 0, 0, 0.5]], "relaxed_in": "r²SCAN", "starting_structure": "a calculated one from the Open Quantum Materials Database"}, "values": {"sites": {"Hf": {"Vzz_1e21_V_per_m2": 13.4, "asymmetry": 0.0, "isotope": "177Hf", "quadrupole_coupling_size_MHz": 1092, "highest_NQR_line_MHz": 234}, "Ti": {"Vzz_1e21_V_per_m2": 2.23, "asymmetry": 0.0, "isotope": "49Ti", "quadrupole_coupling_size_MHz": 13.3, "highest_NQR_line_MHz": 2.86}, "In": {"Vzz_1e21_V_per_m2": -24.9, "asymmetry": 0.0, "Vzz_axis": "along c", "isotope": "115In", "quadrupole_coupling_size_MHz": 465, "highest_NQR_line_MHz": 77.5}, "C1": {"Vzz_1e21_V_per_m2": 0.39, "asymmetry": 0.0}, "C2": {"Vzz_1e21_V_per_m2": 0.17, "asymmetry": 0.0}}}, "ground_state": {"method": "r²SCAN", "program": "dft", "energy_above_hull_meV_per_atom": 24, "magnetic_order": "none"}, "notes_on_the_results": {"notes": ["By Löwdin's projections, In's p orbital along the axis of Vzz holds 1.07 electrons, and the two across it 0.64 each on average. These counts move charge from anions to cations, so they compare only between sites with like neighbours, and to about 0.03 electron. In our tests such counts followed large changes of a gradient, but not always those of about 10%.", "At Hf, Ti, C1 and C2, a coarser mesh of k-points may change the gradient by up to a quarter, or by 0.04 × 10²¹ V/m² where it is small."]}, "run_times": {"this_property": ["r²SCAN single point with electric field gradients, 2 runs (8 atoms): 12 s (1,800 k-points) and 21 s (3,528 k-points) on 16 vCPUs.", "r²SCAN single point (8 atoms, 900 k-points): 15 s on 4 vCPUs (AMD EPYC).", "Together these used 9.8 vCPU-minutes."]}}